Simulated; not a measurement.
{"formula": "LaMgRu", "space_group": "Cmce", "property": "optical response and colour of a metal", "method": {"name": "r²SCAN", "program": "dft", "known_error": "In our tests on 21 metals, its reflectance near 633 nm missed the measured one by 4 percentage points in the median, but by 19 to 28 in copper, TiN and AuAl₂, and in an earlier test by 38 in VN."}, "notes": ["The spectrum is that of independent particles, without local fields or spin–orbit coupling. The free electrons' damping isn't calculated, but taken as 0.1 eV. The transitions between bands are smeared by 0.1 eV, and their lifetimes, which would smooth peaks and dips, are left out.", "A reflectance is a flat surface's at normal incidence, and the colour is that of its mirror reflection in daylight. They and ε are means over polarisations. The film is free-standing and has that mean ε, and the sunlight is AM1.5G. The sphere is far smaller than the wavelength, and a value for a range is a mean over photon energy. The dip is the lowest clear local minimum from 390 to 750 nm, and its place is only rough.", "r²SCAN misplaces the f levels of La, so the transitions from or to them are unreliable.", "The lowest plasmon is taken as the first energy at which ε₁ rises through zero with an ε₂ under 2, or under 5 if that zero is sharp. The strongest peak of energy loss can lie far higher. Over 8 eV ε₁ often grazes zero, so the plasmon can be many eV wide, and another zero could have counted. Its energy hasn't been tested against measurement."], "structure": {"cell": {"a": 6.653, "b": 11.827, "c": 7.346}, "sites": [["La", "8f", 0, 0.207, 0.0959], ["Mg", "8e", 0.25, 0.4739, 0.25], ["Ru", "8f", 0, 0.1095, 0.4822]], "relaxed_in": "r²SCAN", "starting_structure": "a calculated one from the Open Quantum Materials Database"}, "values": {"unscreened_plasma_energy_of_free_electrons_eV": 2.17, "least_unscreened_plasma_energy_over_polarisations_eV": 1.83, "polarisation_of_plasmon_and_onset": "along c", "lowest_plasmon_eV": 11.58, "interband_onset_eV": null, "reflectance_percent": {"450 nm": 46, "550 nm": 50, "633 nm": 48, "650 nm": 46}, "permittivity_at_633_nm": {"ε1": 9.4, "ε2": 19}, "dip_in_reflectance": {"wavelength_nm": 720, "reflectance_percent": 44}, "interband_ε2": {"0.5 eV": 41, "0.75 eV": 27, "1 eV": 24, "1.25 eV": 18, "1.5 eV": 18, "2 eV": 19, "3 eV": 14, "5 eV": 6.4}, "colour_CIELAB": {"L*": 76, "a*": -2, "b*": 3, "C*": 4}, "sunlight_absorbed_by_an_opaque_piece_percent": 50, "daylight_through_a_10_nm_film_percent": 23, "width_of_hyperbolic_range_eV": 0.0, "absorption_of_a_small_sphere_in_water_um2_per_um3": {"400 to 700 nm": 14, "700 to 1350 nm": 5.9}, "mean_interband_ε2_from_800_to_2500_nm": 24}, "ground_state": {"method": "r²SCAN", "program": "dft", "energy_above_hull_meV_per_atom": 0, "magnetic_order": "none"}, "notes_on_the_results": {"notes": ["The free electrons' plasma energy is 2.17 eV (1.8 along a, 2.0 along b and 2.6 along c). The plasmon is given for light polarised along c, where the crystal conducts best. That polarisation's ε₁ first rises through zero at 1.24 eV, but with an ε₂ of 20 that is too damped to count as a plasmon. The lowest zero that is sharp, or has little loss, is the plasmon at 11.58 eV.", "Up to 8 eV, the mean ε₂ of the transitions between bands has a local peak of 21 at 2.2 eV. For light polarised along c, the ε₂ of the transitions between bands is already over 1 at 0.3 eV, the lowest energy that is looked at, so no onset is given. A clear window, in which it stays under 1 just above the plasmon, is looked for only where the plasmon lies under 5 eV.", "At 633 nm, depending on the polarisation, it reflects 42% along a, 51% along b and 50% along c, a contrast of 9 points.", "The absorption of a small sphere of it in water has no strong, clear peak between 0.5 and 5 eV, but rises to 83 μm² per μm³ by 5 eV. The sphere's plasmon needs ε₁ near −3.5 and a small ε₂.", "From 2.43 eV to 4.05 eV, ε₁ is negative for one polarisation and positive for another, and that is the widest of several such stretches. But to count as hyperbolic it has to be larger in size than ε₂ in both, and no such range is 0.05 eV wide. Within that stretch it comes nearest at 3.49 eV, where ε is 2.0 + 11i along a, −2.9 + 16i along b and −1.3 + 12i along c."]}, "run_times": {"this_property": ["r²SCAN single point with independent-particle optics (12 atoms, 240 k-points, 120-point k-mesh for the optics, 224 bands, k·p interpolation between the k-points): 3.8 min on 4 vCPUs (AMD EPYC)."]}}